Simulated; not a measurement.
{"fragment": "CH2NH2", "formula": "CH4N", "face": "Mo(111)", "about": "Part of a network of reactions for the thermal atomic layer deposition of Mo on itself. The slab was cut from the crystal at rev-vdW-DF2's lattice (a = 3.149 Å), and is 9.7 Å thick, with its lowest 50% of atoms held. In rev-vdW-DF2 its surface energy is 8% above that of the lowest face that was tried, (110). In rev-vdW-DF2's tests of this slab with Cl, CO and an adatom, a finer k-mesh than the energies' moved an energy of adsorption by up to 0.03 eV (1.5%), a wider cell (where the site was the same) by 0.010 eV (0.6%), and more held layers by 0.06 eV (3.7%), where the percentages are of those energies' mean size.", "method": "Plane-wave PAW DFT. rev-vdW-DF2 made the structures and vibrations, from starts that learned potentials proposed, and r²SCAN+rVV10, optB88-vdW and RPBE are single points on those structures. optB88-vdW is close kin to rev-vdW-DF2, so their agreement shows little, and RPBE has no dispersion, so it binds large fragments too weakly. A star marks what is adsorbed. Each fragment is alone in its cell on a clean face, where a film that grows is crowded and rough. Energies are electronic, with no zero-point energy unless they say so. The slab is Mo84, with its lowest 42 atoms held, in a cell of 1.20 nm² by 25 Å, with a dipole correction. Its k-mesh is 2×2 shifted for structures and 3×3 shifted for energies, which are extrapolated from a Gaussian smearing of 0.2 eV. Each energy had a search for lower electronic states. rev-vdW-DF2's also tested for a magnet, and the other methods have spin only where it found one. Free molecules and solids were relaxed in rev-vdW-DF2 too, in cells and meshes of their own, and each method has one cutoff for them and the slab. Atoms count as bonded within 1.22 times the sum of their covalent radii plus 0.1 Å, and hollows of different stacking aren't told apart. Wavenumbers are with the slab held still, so by the reduced mass the stretch of a bond to one of its atoms is too low, by up to about half where that atom is much the lighter.", "search": "The learned potential PET-MAD relaxed 40 starts, which were made by docking it at random sites. It then tried 16 changes to the lowest. Another learned potential relaxed 96 more starts. DFT relaxed 4 of the proposed structures.", "known_errors": ["Against 9 binding energies of H, O and small molecules on Ru, Rh and Ir, derived from measurements, the mean absolute error was 0.33 eV (29% of the mean size) in rev-vdW-DF2, 0.49 (43%) in r²SCAN+rVV10, 0.33 (29%) in optB88-vdW and 0.29 (25%) in RPBE. In rev-vdW-DF2, all of them were too strong. RPBE's error is mostly that of NH₃ and two alkanes, which it binds too weakly or not at all. In rev-vdW-DF2, 7 differences between them of over 0.2 eV (0.61 on average) were 25% off, and 100% had the right sign. So rev-vdW-DF2 missed our pass mark (0.2 eV and 25%, with differences under 50% off and 85% right in sign). Trends between faces are barely tested. No measured case had a halogen, a precursor or a large ligand, or was on Mo or a compound.", "A random 75 early fragments were searched again, about three times as hard and from another seed. In rev-vdW-DF2 that found a state over 0.1 eV lower (3% of a mean formation energy) in 6 of them, by at most 0.8 eV. The larger ones among them had had about 50 to 65 starts on PET-MAD, where later ones have 112."], "formation_energy_eV": {"reaction": "CH4(g) + NH3(g) → CH2NH2* + 1.5 H2(g)", "rev-vdW-DF2": 0.05, "r²SCAN+rVV10": 0.02, "optB88-vdW": 0.05, "RPBE": 0.92, "range": "0.90 eV, 346% of their mean size (0.03 eV without RPBE)", "signs": "too near zero to tell"}, "in_rev-vdW-DF2": {"bonded": "C to 2 Mo; N to 1 Mo", "bonds_to_the_slab_Å": {"C1–Mo(s)": [2.27, 2.54], "N4–Mo(s)": [2.28]}, "own_bonds_Å": {"C1–H2": 1.1, "C1–H3": 1.13, "C1–N4": 1.49, "N4–H5": 1.03, "N4–H6": 1.03}, "bader_charge_e": -0.47, "bader_charges_e": {"C1": -0.08, "H2": 0.0, "H3": -0.06, "N4": -1.05, "H5": 0.35, "H6": 0.36}, "work_function_eV": {"clean": 4.27, "with_it": 3.76}, "d_band_centre_of_the_bonded_atoms_when_clean_eV": -0.13, "largest_move_of_a_slab_atom_Å": 0.1, "wavenumbers_cm-1": "101 177 217 329 391 459 527 910 978 1033 1178 1244 1358 1526 2600 2929 3235 3338", "structure_Å": "C1 0.00 0.00 1.53; H2 0.16 -0.95 2.06; H3 0.77 0.68 2.01; N4 -1.37 0.49 1.85; H5 -1.66 0.27 2.81; H6 -1.39 1.52 1.74; Mo(s) -0.12 -0.56 -0.67; Mo(s) 1.54 1.39 0.05; Mo(s) -2.70 -0.06 0.09"}, "run_times": ["a search for a fragment's poses with the learned potential PET-MAD (90 atoms): 140 s on 16 vCPUs (AMD EPYC).", "relaxations with a learned potential, and not DFT (90 atoms): 8 s on one shared H100.", "rev-vdW-DF2 relaxation of a slab, 5 runs (84 to 90 atoms): 71 to 476 s each on 16 vCPUs (AMD EPYC, Intel Xeon).", "rev-vdW-DF2 single point on a slab, with a search for lower electronic states, 3 runs (84 to 90 atoms): 55 to 929 s each on 16 vCPUs (AMD EPYC, Intel Xeon).", "r²SCAN+rVV10 single point on a slab, with a search for lower electronic states, 2 runs (84 to 90 atoms): 183 to 549 s each on 16 vCPUs (AMD EPYC, Intel Xeon).", "optB88-vdW single point on a slab, with a search for lower electronic states, 2 runs (84 to 90 atoms): 75 to 81 s each on 16 vCPUs (AMD EPYC, Intel Xeon).", "RPBE single point on a slab, with a search for lower electronic states, 2 runs (84 to 90 atoms): 68 to 168 s each on 16 vCPUs (AMD EPYC, Intel Xeon).", "rev-vdW-DF2 force constants of an adsorbate by finite differences in the DFT code (90 atoms): 940 s on 16 vCPUs (AMD EPYC)."]}